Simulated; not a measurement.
{"formula": "Mg3Hg2Se5", "space_group": "I-4m2", "property": "electronic permittivity and Born charges", "method": {"name": "HSE06 perturbation theory, with the ions held, on the structure from r²SCAN+rVV10", "program": "dft", "known_error": "In our tests of HSE06 on 19 crystals without moments, the electronic permittivity was typically 2% from the measured one, and at worst 35% too low."}, "notes": ["Those differ slightly, which adds to the error of any difference between the runs, and can by itself fail a check.", "The structure's stability wasn't tested in HSE06.", "The values leave out spin–orbit coupling.", "The remaining notes are on the crystal's structure and ground state.", "Without spin–orbit coupling, a narrow gap in r²SCAN+rVV10 of a compound of Sb, Te, Hg or Tl can be too wide as well as too narrow."], "caution": "Some of these results are doubtful; see the notes after them.", "values": {"electronic_permittivity": null, "refractive_index": null, "principal_refractive_indices": null, "birefringence": null, "reflectance_below_the_gap": null, "electronic_polarisability_Å3_per_formula_unit": null, "electronic_permittivity_tensor": null, "born_charges_e": null}, "structure": {"cell": {"a": 4.264, "c": 29.909}, "sites": [["Mg", "2a", 0, 0, 0], ["Mg", "4e", 0, 0, 0.4035], ["Hg", "4e", 0, 0, 0.1972], ["Se", "2c", 0, 0.5, 0.25], ["Se", "4f", 0, 0.5, 0.0483], ["Se", "4f", 0, 0.5, 0.6441]], "relaxed_in": "r²SCAN+rVV10", "starting_structure": "a calculated one, made by putting other elements into a structure from the Materials Project or the Crystallography Open Database and relaxing it with the learned potential PET-OMat"}, "ground_state": {"method": "r²SCAN+rVV10", "program": "dft", "energy_above_hull_meV_per_atom": 32, "magnetic_order": "none"}, "notes_on_the_results": {"notes": ["The numbers that follow are only as calculated, and are too unsure to count as results. The response to a field didn't converge with the k-points of our usual mesh, and a run on a finer one gave no result.", "Electronic permittivity ε∞, with the ions held: 5.85 in the plane of a and b and 5.36 along c, with a mean of 5.69. Well below the gap and above the vibrations, the mean gives a refractive index of 2.385, and the birefringence is 0.102, with the lower index for a field along c.", "Born charges in e, as means over directions: Mg1 +2.08 (principal values +1.93, +1.93 and +2.40), Mg2 +1.97 (principal values +1.74, +1.97 and +2.20), Hg +2.57 (principal values +2.03, +2.78 and +2.90), Se1 −2.37 (principal values −2.63, −2.63 and −1.84), Se2 −2.12 (principal values −2.35, −2.01 and −1.99), Se3 −2.28 (principal values −2.70, −2.16 and −1.99).", "Where the gap without exact exchange is narrow or closed, as it is here, HSE06's electronic permittivity can be far off."]}, "run_times": {"this_property": ["HSE06 single point (10 atoms, 25 k-points): 21 s on 16 vCPUs (AMD EPYC).", "HSE06 DFPT permittivity and Born charges with their ground state (10 atoms, 25 k-points): 8.8 min on 16 vCPUs (AMD EPYC).", "r²SCAN DFPT permittivity and Born charges with their ground state (10 atoms, 25 k-points): 3.0 min on 4 vCPUs (AMD EPYC).", "r²SCAN DFPT permittivity and Born charges with their ground state (10 atoms, 100 k-points, 675-point k-mesh for the density and further k-points of its own for the field's response): 2.1 min on 16 vCPUs (AMD EPYC).", "HSE06 DFPT permittivity and Born charges with their ground state, unfinished (10 atoms, 144 k-points): 10 h on 32 vCPUs (AMD EPYC).", "Together these used 323 vCPU-hours."]}}